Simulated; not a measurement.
{"formula": "TiSi", "space_group": "Cmcm", "property": "band gap", "method": {"name": "HSE06, without phonons or spin–orbit coupling", "program": "dft", "known_error": "In our tests HSE06 closed several narrow gaps, of up to 0.3 eV, and an optical one of 0.75 eV. A zero can also be false where the real crystal has a lower symmetry."}, "structure": {"cell": {"a": 3.509, "b": 9.358, "c": 3.593}, "sites": [["Ti", "4c", 0, 0.144, 0.25], ["Si", "4c", 0, 0.4171, 0.25]], "relaxed_in": "r²SCAN", "starting_structure": "a calculated one from the Alexandria database"}, "values": {"band_gap_eV": 0.0}, "measured": ["Measured on TiSi (Pnma): band gap 0 eV (metallic, no gap)."], "ground_state": {"method": "r²SCAN", "program": "dft", "energy_above_hull_meV_per_atom": 0, "band_gap_eV": 0.0, "magnetic_order": "none"}, "run_times": {"this_property": ["HSE06 single point with band energies (4 atoms, 288 k-points, bands at 12 k-points): 74 s on 16 vCPUs (AMD EPYC)."]}}